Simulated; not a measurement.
{"formula": "Zr4GaAlC2", "space_group": "P-6m2", "property": "relaxed structure and formation energy", "method": {"name": "r²SCAN", "program": "dft", "known_error": "On alloys and other crystals with few anions or none in our tests, it missed measured formation enthalpies by 0.05 eV per atom and volumes by 1.5% on average. Its competing phases and elements may have used any of our builds. Put on one zero, their energies agreed within 0.13 meV per atom in nine of ten, but about one magnetic run in fifty ended in another state."}, "notes": ["A learned potential took the relaxation's first steps, and DFT finished it. No distortion of lower symmetry was looked for, except any that an order of spins or orbitals brings, so the crystal may be unstable against one.", "The hull is built from a list of measured and predicted phases of these elements, in the same method. Most of those were relaxed by a learned potential and then loosely by DFT, which in a few left the potential's cell as it was.", "In our tests the cohesive energies of 22 transition metals missed by 0.4 eV per atom on average, and a compound carries its elements' errors in proportion.", "The states at the Fermi level are averaged over about 0.1 eV.", "A label such as Zr1 counts that element's sites, in the structure's order.", "Our list of phases has no other structure of this formula, so none was compared."], "values": {"formation_energy_eV_per_atom": -0.787, "energy_above_hull_meV_per_atom": 52, "cohesive_energy_eV_per_atom": 6.34, "band_gap_eV": 0.0, "states_at_fermi_level_per_eV_per_atom": 0.3, "unenhanced_sommerfeld_coefficient_mJ_per_K2_per_mol_of_atoms": 0.7, "density_g_per_cm3": 5.86, "volume_Å3_per_atom": 17.2, "magnetic_order": "none", "dimensions_of_bonding": 3, "is_polar": false, "nearest_neighbours_Å": {"Zr–C": 2.3, "Zr–Ga": 2.98, "Zr–Al": 3.05}, "neighbours": {"Zr1": "3 C at 2.30 Å, 3 Al at 3.05 Å and 9 Zr (3 at 3.18 and 6 at 3.33 Å)", "Zr2": "3 C at 2.30 Å, 3 Ga at 2.98 Å and 9 Zr (3 at 3.18 and 6 at 3.33 Å)", "Ga": "6 Zr at 2.98 Å and 6 Ga at 3.33 Å [anticuboctahedron]", "Al": "6 Zr at 3.05 Å", "C": "6 Zr at 2.30 Å [CZr₆ octahedron]"}, "shortest_distances_of_other_pairs_Å": {"Al–Al": 3.33}, "lowest_mixture_of_other_formulas": [{"formula": "Zr6GaC4", "space_group": "Cmcm", "share_of_atoms": 0.688, "formation_energy_eV_per_atom": -0.924, "structure_is_from": "Alexandria"}, {"formula": "ZrAl2", "space_group": "P6_3/mmc", "share_of_atoms": 0.188, "formation_energy_eV_per_atom": -0.607, "structure_is_from": "the Materials Project"}, {"formula": "ZrGa", "space_group": "I4_1/amd", "share_of_atoms": 0.125, "formation_energy_eV_per_atom": -0.724, "structure_is_from": "the Materials Project"}], "energy_above_that_mixture_meV_per_atom": 52}, "structure": {"cell": {"a": 3.325, "c": 14.366}, "sites": [["Zr", "2g", 0, 0, 0.335], ["Zr", "2h", "1/3", "2/3", 0.1589], ["Ga", "1a", 0, 0, 0], ["Al", "1d", "1/3", "2/3", 0.5], ["C", "2i", "2/3", "1/3", 0.2464]], "relaxed_in": "r²SCAN", "before_relaxation": {"source": "a calculated one from the Open Quantum Materials Database", "space_group": "P-6m2", "cell": {"a": 3.334, "c": 14.405}, "sites": [["Zr", "2g", 0, 0, 0.3358], ["Zr", "2h", "1/3", "2/3", 0.1598], ["Ga", "1a", 0, 0, 0], ["Al", "1d", "1/3", "2/3", 0.5], ["C", "2i", "2/3", "1/3", 0.2475]]}}, "notes_on_the_results": {"notes": ["Through its 3 C, each Zr shares edges with 3 Zr, and corners with 9 Zr (Zr–C–Zr 92 to 180°). That count leaves out Ga and Al.", "The formation energy is relative to ω-Zr (lower in r²SCAN than its usual form), α-Ga, fcc Al and graphite.", "No lower state came from starting with parallel spins."]}, "run_times": {"relaxation_and_ground_state": ["The learned potential PET-MAD, first guess at the structure, which DFT may not use (8 atoms): 13 s on 4 vCPUs (AMD EPYC).", "r²SCAN single point, 5 runs (8 atoms): from 4 s (363 k-points, light settings) to 16 s (900 k-points) on 4 vCPUs (AMD EPYC), summing to 58 s.", "r²SCAN relaxation (8 atoms, 363 k-points, 4 steps): 15 s on 4 vCPUs (AMD EPYC).", "r²SCAN single point with band energies (8 atoms, 432 k-points, bands at 150 k-points): 24 s on 4 vCPUs (AMD EPYC).", "Together these used 7.3 vCPU-minutes."]}}